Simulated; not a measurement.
{"material": "Al0.75Sc0.25N with As on 8.33% of the anion sites, stress-free", "series": ["Wurtzites with 4 As on anion sites, in a cell of 48 formula units, stress-free: the host changes", "Al0.75Sc0.25N with n As on anion sites, in a cell of 48 formula units, stress-free: the number n changes"], "method": "Plane-wave PAW DFT in our DFT code, with static nuclei, in a neutral periodic cell of 48 formula units, Al36Sc12N44As4. Structures were searched with the learned potential PET-MAD, which also proposed the steps, and relaxed on r²SCAN+rVV10's forces at the k-point (¼, ¼, ¼). Values in r²SCAN, PBEsol and LDA are each relaxed again in that functional, on its own lattice, and HSE06's are single points on the r²SCAN+rVV10 structures. Energies, gaps and charges are taken on four k-points that include Γ, after a search for lower electronic states, which also tries spin in the main method, and in the others if the gap is narrow. A gap is between the last filled and the first empty level there, a defect's included. The smooth cutoff is centred at 570 eV, or 510 eV in HSE06. The cell's size and c/a are free, and it keeps its hexagonal shape. The cations are in one fixed quasi-random arrangement. VASP 6.6.1 repeated the r²SCAN+rVV10 points at (¼, ¼, ¼) and 600 eV. Coordinations are Hoppe's effective ones, with their weighted bond lengths. The dopants' and vacancies' sites aren't searched again in the reversed state, so it can differ in energy. Uniform reversal is a climbing elastic band on which the columns of atoms along c are held in step. The atoms are otherwise free. A barrier is its top over the starting state. That top wasn't tested for a second unstable direction, so a lower way may lie beside it. The polarisation is half the charge that a reversal moves along c, by Berry phases. Those phases, and the images' and the reversed state's energies, are at (¼, ¼, ¼). The steepest slope is the field along c at which the band's own path would run downhill throughout. Nothing is relaxed in a field, so it only estimates the intrinsic coercive field. Real films switch by nuclei and moving walls, at lower fields. The free path holds no atoms, and its barrier depends on the cell's size. It was searched with PET-MAD, on which its way between the saddles rests. The other methods have only the saddle that is highest in the main one.", "known_errors": ["The checks against measurements give mean differences, for r²SCAN+rVV10 unless another method is named. Our marks were set beforehand. A value's is in brackets, and changes between compositions or stresses have to be within 50% of their size, with 80% going the right way.", "The polarisation, against the remanent one of AlScN, AlBN, AlYN, AlGdN, GaScN and ZnMgO films: 7% off on 15 values (mark 10%); the changes are 37% off; 6 of 6 go the right way. This met our marks.", "The steepest slope of a uniform reversal's energy against its polarisation, in stress-free cells, against alloy films' coercive fields: 4.0 times as large on 9 values (mark 50%). This missed our marks. In clamped AlScN it's 6 times. Films switch by nuclei and moving walls.", "That slope's relative changes, against those of coercive fields: the changes are 39% off; 12 of 14 go the right way. This met our marks.", "Barriers have no measured values. Other dopants weren't checked, nor the effects of vacancies.", "VASP's r²SCAN+rVV10 differs by 1% on 6 barriers (of 228 meV per formula unit on average).", "In undoped crystals, on 24 barriers (of 409 meV per formula unit on average), the differences from the RPA are 3% for r²SCAN+rVV10, 4% for r²SCAN, 8% for PBEsol, 4% for LDA and 2% for HSE06.", "The free path is searched twice, the second time harder, and the lower sound one is kept. ", "Our DFT code warns that the Berry phases' mesh is coarse, but 2×2×4 k-points changed 7 polarisations by 0.2% at most.", "Another quasi-random arrangement of the dopants changed 12 uniform barriers by 4% on average, and 19 meV per formula unit at most."], "starting_state": {"r²SCAN+rVV10": {"a_A": 3.3, "c_A": 5.051, "c_over_a": 1.531, "mean_u": 0.396, "least_and_most_buckling_of_a_column_A": [0.11, 0.66], "volume_per_cation_site_A3": 23.81, "by_element": {"Al": {"coordination": 3.7, "bond_A": 1.909, "bader_charge_e": 2.48}, "Sc": {"coordination": 3.8, "bond_A": 2.119, "bader_charge_e": 1.87}, "N": {"coordination": 3.8, "bond_A": 1.936, "bader_charge_e": -2.35}, "As": {"coordination": 4.3, "bond_A": 2.426, "bader_charge_e": -2.07}}}, "gap_eV": {"r²SCAN+rVV10": 1.9, "HSE06": 2.47}}, "uniform_reversal": {"by the layered hexagonal structure": {"motion": "Each buckled layer flattens, and buckles the other way.", "barrier_meV_per_formula_unit": {"r²SCAN+rVV10": 235.1, "r²SCAN": 242.9, "PBEsol": 191.5, "LDA": 188.8, "HSE06": 234.7, "r²SCAN+rVV10 in VASP": 235.3}, "polarisation_uC_per_cm2": {"r²SCAN+rVV10": 104.3, "r²SCAN": 104.5, "PBEsol": 102.8, "LDA": 104.0}, "steepest_slope_as_a_field_there_and_back_MV_per_cm": {"r²SCAN+rVV10": [25.3, 23.6], "r²SCAN": [26.1, 24.1], "PBEsol": [21.3, 19.7], "LDA": [21.4, 19.9]}, "reversed_state's_energy_meV_per_formula_unit": {"r²SCAN+rVV10": 35.2, "r²SCAN": 35.6, "PBEsol": 30.7, "LDA": 30.1}, "r²SCAN+rVV10": {"anions'_mean_travel_against_the_cations_A": 1.039, "effective_charge_of_an_anion_over_that_travel_e": -2.98, "images": {"charge_switched_uC_per_cm2": [0.0, 6.3, 14.8, 26.9, 45.6, 73.7, 108.9, 136.9, 161.4, 180.3, 193.4, 202.3, 208.6], "energy_meV_per_formula_unit": [0.0, 9.8, 38.6, 84.0, 144.3, 207.0, 235.0, 217.3, 172.5, 119.2, 74.2, 45.3, 35.2], "largest_force_left_eV_per_A": 0.08}}, "top": {"r²SCAN+rVV10": {"a_A": 3.45, "c_A": 4.446, "c_over_a": 1.289, "mean_u": 0.5031, "least_and_most_buckling_of_a_column_A": [-0.02, 0.04], "volume_per_cation_site_A3": 22.91, "by_element": {"Al": {"coordination": 3.8, "bond_A": 1.946, "bader_charge_e": 2.49}, "Sc": {"coordination": 4.3, "bond_A": 2.135, "bader_charge_e": 1.85}, "N": {"coordination": 4.0, "bond_A": 1.976, "bader_charge_e": -2.36}, "As": {"coordination": 4.6, "bond_A": 2.394, "bader_charge_e": -2.02}}}, "gap_eV": {"r²SCAN+rVV10": 1.35, "HSE06": 1.91}}}}, "lowest_free_path_found": {"search": "PET-MAD relaxed 10 paths, towards 1 reversed state. The one that was kept, by its r²SCAN+rVV10 top, began as the route by the layered hexagonal structure, taken by single columns. It has 21 high summits in PET-MAD, of which r²SCAN+rVV10 refined 1.", "barrier_meV_per_formula_unit": {"r²SCAN+rVV10": 74.4, "r²SCAN": 71.3, "PBEsol": 71.1, "LDA": 74.1, "HSE06": 70.6, "r²SCAN+rVV10 in VASP": 74.8}, "r²SCAN+rVV10": {"barrier_eV_per_cell": 3.57, "barrier_over_the_lowest_uniform_one": 0.32, "columns_at_the_top": {"under a fifth of the way": 8, "on their way": 2, "over four fifths of the way": 14}}, "top": {"r²SCAN+rVV10": {"a_A": 3.308, "c_A": 5.104, "c_over_a": 1.543, "mean_u": 0.5324, "least_and_most_buckling_of_a_column_A": [-0.68, 0.66], "volume_per_cation_site_A3": 24.19, "by_element": {"Al": {"coordination": 3.7, "bond_A": 1.903, "bader_charge_e": 2.48}, "Sc": {"coordination": 3.8, "bond_A": 2.12, "bader_charge_e": 1.88}, "N": {"coordination": 3.7, "bond_A": 1.932, "bader_charge_e": -2.35}, "As": {"coordination": 4.3, "bond_A": 2.424, "bader_charge_e": -2.07}}}, "gap_eV": {"r²SCAN+rVV10": 1.8, "HSE06": 2.39}}}, "changes": {"from": "AlN with Sc on 25% of the cation sites, stress-free", "the barrier to uniform reversal by the layered hexagonal structure, in meV per formula unit": {"r²SCAN+rVV10": 117.7, "r²SCAN": 116.1, "PBEsol": 106.1, "LDA": 109.0, "HSE06": 119.4, "methods_agree_on_the_sign": "yes"}, "the barrier on the lowest free path found, in meV per formula unit": {"r²SCAN+rVV10": -0.8, "r²SCAN": -1.9, "PBEsol": -0.3, "LDA": 0.7, "HSE06": -1.7, "methods_agree_on_the_sign": "too close to tell"}, "the polarisation that reverses by the layered hexagonal structure, in μC/cm²": {"r²SCAN+rVV10": -12.6, "r²SCAN": -12.8, "PBEsol": -12.8, "LDA": -12.6, "methods_agree_on_the_sign": "yes"}}, "r²SCAN+rVV10_structure_at_the_top_by_the_layered_hexagonal_structure": {"cell_A": [[10.349, 0.0, 0.0], [0.0, 11.95, 0.0], [0.0, 0.0, 8.893]], "fractional_positions": {"Al": "0.9912 0.0038 0.9621; 0.1443 0.2553 0.9588; 0.9919 0.1621 0.2147; 0.1340 0.4114 0.2088; 0.9904 0.0046 0.4849; 0.1249 0.2587 0.4847; 0.9874 0.1663 0.7305; 0.1452 0.4161 0.7368; 0.9886 0.5016 0.9630; 0.9921 0.6668 0.2228; 0.1302 0.9129 0.2200; 0.9900 0.5030 0.4828; 0.1297 0.7573 0.4784; 0.9883 0.6649 0.7228; 0.1447 0.9153 0.7283; 0.3176 0.2052 0.1914; 0.5297 0.4061 0.2256; 0.5356 0.2535 0.4743; 0.3332 0.4931 0.9537; 0.5193 0.7485 0.9503; 0.5351 0.9143 0.2215; 0.5384 0.7567 0.4956; 0.5226 0.9139 0.7293; 0.8360 0.2518 0.9677; 0.6775 0.1616 0.2199; 0.6795 0.0019 0.4816; 0.8331 0.2483 0.4794; 0.6779 0.1641 0.7279; 0.8370 0.4150 0.7219; 0.6775 0.5033 0.9657; 0.8353 0.7507 0.9704; 0.8395 0.9167 0.2315; 0.6799 0.5010 0.4812; 0.8363 0.7532 0.4764; 0.6848 0.6664 0.7250; 0.8373 0.9146 0.7166", "Sc": "0.1455 0.7515 0.9662; 0.3302 0.9942 0.9609; 0.5132 0.2534 0.9751; 0.3335 0.9518 0.5049; 0.3272 0.1742 0.7337; 0.5179 0.4162 0.7246; 0.3390 0.7173 0.1966; 0.3246 0.4542 0.4943; 0.3318 0.6687 0.7353; 0.6823 0.9975 0.9690; 0.8373 0.4093 0.2254; 0.6772 0.6659 0.2222", "N": "0.9898 0.0051 0.2267; 0.1384 0.2561 0.2112; 0.9862 0.1636 0.4815; 0.1331 0.4108 0.4860; 0.9895 0.0054 0.7249; 0.1385 0.2552 0.7365; 0.9897 0.1641 0.9688; 0.1472 0.4192 0.9627; 0.9979 0.5101 0.2257; 0.1363 0.7600 0.2225; 0.9870 0.6632 0.4797; 0.1346 0.9113 0.4924; 0.9911 0.5043 0.7246; 0.1425 0.7520 0.7272; 0.9793 0.6572 0.9715; 0.1457 0.9249 0.9595; 0.5213 0.2495 0.2226; 0.5312 0.4094 0.4809; 0.3317 0.9874 0.7255; 0.5199 0.2415 0.7299; 0.3170 0.1878 0.9745; 0.5152 0.4278 0.9696; 0.5249 0.7656 0.2220; 0.5330 0.9109 0.4967; 0.3201 0.4838 0.7330; 0.5272 0.7500 0.7292; 0.3449 0.6746 0.9643; 0.5127 0.9072 0.9580; 0.6815 0.0010 0.2317; 0.8348 0.2370 0.2269; 0.6800 0.1622 0.4781; 0.8351 0.4129 0.4829; 0.6815 0.0027 0.7228; 0.8320 0.2525 0.7247; 0.6859 0.1683 0.9747; 0.8346 0.4131 0.9676; 0.6714 0.4948 0.2260; 0.8448 0.7594 0.2307; 0.6829 0.6635 0.4828; 0.8360 0.9163 0.4792; 0.6890 0.5085 0.7254; 0.8365 0.7548 0.7213; 0.6784 0.6653 0.9683; 0.8488 0.9068 0.9737", "As": "0.3331 0.9983 0.2320; 0.3279 0.1784 0.4543; 0.3329 0.4980 0.2152; 0.3349 0.6740 0.4633"}}, "run_times": ["one route's r²SCAN+rVV10 relaxations and elastic bands in our DFT code, with starts and steps from PET-MAD (96 atoms): 1,146 s on 8 vCPUs (Intel Xeon 6975P-C).", "a search for paths with PET-MAD, and its r²SCAN+rVV10 saddles in our DFT code, 2 runs (96 atoms): 2,186 to 8,322 s each on 16 vCPUs (Intel Xeon 6975P-C, Intel Xeon Platinum 8259CL).", "r²SCAN+rVV10 single points in our DFT code, with a search for lower electronic states and Bader charges (96 atoms): 657 s on 8 vCPUs (AMD EPYC 9755).", "the phases, bands and saddle relaxed again in r²SCAN, in our DFT code, with steps from PET-MAD (96 atoms): 498 s on 8 vCPUs (AMD EPYC 9755).", "r²SCAN single points in our DFT code, with a search for lower electronic states (96 atoms): 335 s on 8 vCPUs (AMD EPYC 9755).", "the phases, bands and saddle relaxed again in PBEsol, in our DFT code, with steps from PET-MAD (96 atoms): 533 s on 8 vCPUs (AMD EPYC 9755).", "PBEsol single points in our DFT code, with a search for lower electronic states (96 atoms): 69 s on 8 vCPUs (AMD EPYC 9755).", "the phases, bands and saddle relaxed again in LDA, in our DFT code, with steps from PET-MAD (96 atoms): 630 s on 8 vCPUs (AMD EPYC 9755).", "LDA single points in our DFT code, with a search for lower electronic states (96 atoms): 143 s on 8 vCPUs (AMD EPYC 9755).", "HSE06 single points in our DFT code, with a search for lower electronic states (96 atoms): 81 s on one H100.", "r²SCAN+rVV10 single points in our DFT code, with a search for lower electronic states and Berry phases (96 atoms): 462 s on 8 vCPUs (AMD EPYC 9755).", "r²SCAN single points in our DFT code, with a search for lower electronic states and Berry phases (96 atoms): 562 s on 8 vCPUs (AMD EPYC 9755).", "PBEsol single points in our DFT code, with a search for lower electronic states and Berry phases (96 atoms): 117 s on 8 vCPUs (AMD EPYC 9755).", "LDA single points in our DFT code, with a search for lower electronic states and Berry phases (96 atoms): 91 s on 8 vCPUs (AMD EPYC 9755)."]}